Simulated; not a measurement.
{"formula": "CaNiSn3", "space_group": "Cmmm", "property": "electric field gradients and quadrupole couplings", "method": {"name": "r²SCAN", "program": "our DFT code", "known_error": "In our tests on 74 crystals, 83 quadrupole couplings of various elements lay typically 10% from the measured ones, and within 25% four times in five, though small ones can be far off."}, "notes": ["The gradients are for atoms at rest. Vzz is the tensor's principal value of largest size. A coupling is the size of eQVzz/h, for the isotope's tabulated quadrupole moment Q (Stone, IAEA, INDC(NDS)-0833, 2021). A site's number counts its element's sites in the structure's order.", "Spin–orbit coupling is left out, which can move the gradients at and beside Sn. In our tests it moved some heavy elements' by next to nothing, and Bi's in Bi₂Se₃ by over half.", "The gradient at Ni is less sure than the known error says. In our repeats of gradients over 0.3 × 10²¹ V/m² that passed our other checks, our DFT code's and VASP's sizes differed by over a quarter at 17 of 48 sites of Ni and 12 of 44 of Ir, against 4% of all others."], "caution": "Some of these results are doubtful; see the notes after them.", "values": {"sites": {"Ca": {"Vzz_1e21_V_per_m2": -0.6, "asymmetry": 0.78, "Vzz_axis": "along a", "isotope": "43Ca", "quadrupole_coupling_size_MHz": 0.59, "highest_NQR_line_MHz": 0.118}, "Ni": {"Vzz_1e21_V_per_m2": -3.3, "asymmetry": 0.16, "isotope": "61Ni", "quadrupole_coupling_size_MHz": 12.9, "highest_NQR_line_MHz": 6.5}, "Sn1": {"Vzz_1e21_V_per_m2": 16.9, "asymmetry": 0.06}, "Sn2": {"Vzz_1e21_V_per_m2": 16.7, "asymmetry": 0.08}, "Sn3": {"Vzz_1e21_V_per_m2": 8.79, "asymmetry": 0.86}}}, "structure": {"cell": {"a": 4.463, "b": 23.967, "c": 4.479}, "sites": [["Ca", "4i", 0, 0.1684, 0], ["Ni", "4j", 0, 0.3896, 0.5], ["Sn", "4i", 0, 0.4401, 0], ["Sn", "4j", 0, 0.0602, 0.5], ["Sn", "4j", 0, 0.2864, 0.5]], "relaxed_in": "r²SCAN", "starting_structure": "a calculated one from the Alexandria database"}, "ground_state": {"method": "r²SCAN", "program": "our DFT code", "energy_above_hull_meV_per_atom": 0, "magnetic_order": "none"}, "notes_on_the_results": {"notes": ["At Ni, Sn1, Sn2 and Sn3, a coarser mesh of k-points may change the gradient by up to a quarter, or by 0.04 × 10²¹ V/m² where it is small.", "Where the asymmetry is near 1, Vzz's sign and axis say little.", "The remaining notes are on the crystal's structure and ground state.", "Learned potentials relaxed some other structures of this formula and put them higher, and DFT didn't calculate them, so one may still be lower."]}, "run_times": {"this_property": ["Our DFT code, r²SCAN single point with electric field gradients, 2 runs (10 atoms): 18 s (800 k-points) and 32 s (1,800 k-points) on 16 vCPUs (AMD EPYC)."]}}